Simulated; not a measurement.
{"formula": "NiGe2", "space_group": "Fm-3m", "property": "optical response and colour of a metal", "method": {"name": "r²SCAN", "program": "dft", "known_error": "In our tests on 21 metals, its reflectance near 633 nm missed the measured one by 4 percentage points in the median, but by 19 to 28 in copper, TiN and AuAl₂, and in an earlier test by 38 in VN."}, "notes": ["The spectrum is that of independent particles, without local fields or spin–orbit coupling. The free electrons' damping isn't calculated, but taken as 0.1 eV. The transitions between bands are smeared by 0.1 eV, and their lifetimes, which would smooth peaks and dips, are left out.", "A reflectance is a flat surface's at normal incidence, and the colour is that of its mirror reflection in daylight. They and ε are means over polarisations. The film is free-standing and has that mean ε, and the sunlight is AM1.5G. The sphere is far smaller than the wavelength, and a value for a range is a mean over photon energy.", "The lowest plasmon is taken as the first energy at which ε₁ rises through zero with an ε₂ under 2, or under 5 if that zero is sharp. The strongest peak of energy loss can lie far higher. Over 8 eV ε₁ often grazes zero, so the plasmon can be many eV wide, and another zero could have counted. Its energy hasn't been tested against measurement."], "structure": {"cell": {"a": 5.682}, "sites": [["Ni", "4a", 0, 0, 0], ["Ge", "8c", 0.25, 0.25, 0.25]], "relaxed_in": "r²SCAN", "starting_structure": "a calculated one from the Alexandria database"}, "values": {"unscreened_plasma_energy_of_free_electrons_eV": 6.53, "lowest_plasmon_eV": 18.34, "interband_onset_eV": null, "reflectance_percent": {"450 nm": 60, "550 nm": 67, "633 nm": 55, "650 nm": 54}, "permittivity_at_633_nm": {"ε1": 13, "ε2": 29}, "interband_ε2": {"0.5 eV": 37, "0.75 eV": 24, "1 eV": 19, "1.25 eV": 15, "1.5 eV": 15, "2 eV": 31, "3 eV": 14, "5 eV": 15}, "colour_CIELAB": {"L*": 84, "a*": -7, "b*": 4, "C*": 8}, "sunlight_absorbed_by_an_opaque_piece_percent": 38, "daylight_through_a_10_nm_film_percent": 12, "absorption_of_a_small_sphere_in_water_um2_per_um3": {"400 to 700 nm": 12, "700 to 1350 nm": 6.2}, "mean_interband_ε2_from_800_to_2500_nm": 20}, "ground_state": {"method": "r²SCAN", "program": "dft", "energy_above_hull_meV_per_atom": 63, "magnetic_order": "none"}, "notes_on_the_results": {"notes": ["The mean ε₁ first rises through zero at 1.42 eV, but with an ε₂ of 16 that is too damped to count as a plasmon. The lowest zero that is sharp, or has little loss, is the plasmon at 18.34 eV.", "Up to 8 eV, the mean ε₂ of the transitions between bands has local peaks of 41 at 2.2 eV, 20 at 4.0 eV and 5.3 at 7.1 eV. It is already over 1 at 0.3 eV, the lowest energy that is looked at, so no onset is given. A clear window, in which it stays under 1 just above the plasmon, is looked for only where the plasmon lies under 5 eV.", "Between 0.5 and 5 eV, a small sphere of it in water absorbs with its most prominent peak at 3.40 eV, where its cross-section for each volume is 28 μm² per μm³ and ε is −0.55 + 12i. The sphere's plasmon needs ε₁ near −3.5 and a small ε₂."]}, "run_times": {"this_property": ["r²SCAN single point with independent-particle optics (3 atoms, 11×11×11 k-mesh, 20 empty bands, k·p interpolation between the k-points): 84 s on 4 vCPUs (Intel Xeon)."]}}